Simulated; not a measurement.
{"fragment": "CCHCC(C)O", "formula": "C5HO", "face": "Ir(211)", "about": "Part of a network of reactions for the thermal atomic layer deposition of Ir on itself. The slab was cut from the crystal at rev-vdW-DF2's lattice (a = 3.859 Å), and is 8.5 Å thick, with its lowest 50% of atoms held. It has (111) terraces three atoms wide, between (100) steps. In rev-vdW-DF2's tests of this slab with Cl, CO and an adatom, a finer k-mesh than the energies' moved an energy of adsorption by up to 0.008 eV (0.4%), a wider cell (where the site was the same) by 0.009 eV (0.5%), and more held layers by 0.02 eV (1.2%), where the percentages are of those energies' mean size.", "method": "Plane-wave PAW DFT. rev-vdW-DF2 made the structures and vibrations, from starts that learned potentials proposed, and r²SCAN+rVV10, optB88-vdW and RPBE are single points on those structures. optB88-vdW is close kin to rev-vdW-DF2, so their agreement shows little, and RPBE has no dispersion, so it binds large fragments too weakly. A star marks what is adsorbed. Each fragment is alone in its cell on a clean face, where a film that grows is crowded and rough. Energies are electronic, with no zero-point energy unless they say so. The slab is Ir72, with its lowest 36 atoms held, in a cell of 1.09 nm² by 25 Å, with a dipole correction. Its k-mesh is 2×2 shifted for structures and 3×3 shifted for energies, which are extrapolated from a Gaussian smearing of 0.2 eV. Each energy had a search for lower electronic states. rev-vdW-DF2's also tested for a magnet, and the other methods have spin only where it found one. Free molecules and solids were relaxed in rev-vdW-DF2 too, in cells and meshes of their own, and each method has one cutoff for them and the slab. Atoms count as bonded within 1.22 times the sum of their covalent radii plus 0.1 Å, and hollows of different stacking aren't told apart. Wavenumbers are with the slab held still, so by the reduced mass the stretch of a bond to one of its atoms is too low, by up to about half where that atom is much the lighter.", "search": "The learned potential PET-MAD relaxed 112 starts, which were made by docking it at random sites. It then tried 96 changes to the lowest. Another learned potential relaxed 144 more starts. DFT relaxed 5 of the proposed structures.", "known_errors": ["Against 9 binding energies of H, O and small molecules on Ru, Rh and Ir, derived from measurements, the mean absolute error was 0.33 eV (29% of the mean size) in rev-vdW-DF2, 0.49 (43%) in r²SCAN+rVV10, 0.33 (29%) in optB88-vdW and 0.29 (25%) in RPBE. In rev-vdW-DF2, all of them were too strong. RPBE's error is mostly that of NH₃ and two alkanes, which it binds too weakly or not at all. In rev-vdW-DF2, 7 differences between them of over 0.2 eV (0.61 on average) were 25% off, and 100% had the right sign. So rev-vdW-DF2 missed our pass mark (0.2 eV and 25%, with differences under 50% off and 85% right in sign). Trends between faces are barely tested. No measured case had a halogen, a precursor or a large ligand, or was on Mo or a compound.", "A random 75 early fragments were searched again, about three times as hard and from another seed. In rev-vdW-DF2 that found a state over 0.1 eV lower (3% of a mean formation energy) in 6 of them, by at most 0.8 eV. The larger ones among them had had about 50 to 65 starts on PET-MAD, where later ones have 112."], "first_starts_that_became_something_else_on_PET-MAD": {"cyclo[C(C(C)(O))CCH]*": 4, "CCHCCCO*": 4, "cyclo[C(CHC)C(O)C]*": 3, "cyclo[C(O)CCCHC]*": 2, "others": 4}, "formation_energy_eV": {"reaction": "5 CH4(g) + H2O(g) → CCHCC(C)O* + 10.5 H2(g)", "rev-vdW-DF2": 6.17, "r²SCAN+rVV10": 6.75, "optB88-vdW": 6.36, "RPBE": 8.02, "range": "1.85 eV, 27% of their mean size (0.58 eV without RPBE)", "signs": "agree"}, "in_rev-vdW-DF2": {"bonded": "C to 3 Ir; C to 1 Ir; C to 2 Ir; C to 4 Ir", "bonds_to_the_slab_Å": {"C1–Ir(s)": [1.96, 2.02, 2.17], "C2–Ir(s)": [2.25], "C4–Ir(s)": [2.01, 2.44], "C6–Ir(s)": [2.12, 2.13, 2.16, 2.26]}, "own_bonds_Å": {"C1–C2": 1.46, "C2–H3": 1.1, "C2–C4": 1.43, "C4–C5": 1.51, "C5–C6": 1.51, "C5–O7": 1.22}, "bader_charge_e": -1.0, "bader_charges_e": {"C1": -0.39, "C2": -0.04, "H3": 0.1, "C4": -0.19, "C5": 1.02, "C6": -0.44, "O7": -1.05}, "work_function_eV": {"clean": 5.53, "with_it": 5.79}, "d_band_centre_of_the_bonded_atoms_when_clean_eV": -2.08, "largest_move_of_a_slab_atom_Å": 0.3, "wavenumbers_cm-1": "72 183 235 253 333 359 371 417 496 528 613 658 707 848 889 1018 1095 1178 1281 1637 3038", "poses_and_their_eV_above_it_on_the_structures_mesh": [["C to 3 Ir; C to 1 Ir; C to 2 Ir; C to 4 Ir", 0.0], ["C to 3 Ir; C to 1 Ir (×2); C to 2 Ir (×2); O to 1 Ir", 0.08], ["C to 2 Ir; C to 1 Ir; C to 3 Ir", 0.1], ["C to 4 Ir; C to 1 Ir; C to 2 Ir", 0.18], ["C to 2 Ir (×2); C to 1 Ir", 0.3]], "structure_Å": "C1 0.00 0.00 0.99; C2 -1.11 -0.79 1.50; H3 -0.98 -1.57 2.26; C4 -2.40 -0.53 0.94; C5 -3.68 -1.18 1.42; C6 -4.58 -1.63 0.29; O7 -3.93 -1.28 2.60; Ir(s) -0.70 -1.21 -0.67; Ir(s) -0.31 1.71 0.07; Ir(s) 1.79 -0.32 0.10; Ir(s) -2.72 0.71 -0.61; Ir(s) -5.18 -0.23 -1.25; Ir(s) -3.15 -1.98 -1.42; Ir(s) -4.58 -3.73 0.00; Ir(s) -6.67 -1.99 0.05"}, "run_times": ["a search for a fragment's poses with the learned potential PET-MAD (79 atoms): 658 s on 16 vCPUs (AMD EPYC).", "relaxations with a learned potential, and not DFT (79 atoms): 23 s on one shared H100.", "rev-vdW-DF2 relaxation of a slab, 6 runs (72 to 79 atoms): 37 to 344 s each on 16 vCPUs (AMD EPYC, Intel Xeon).", "rev-vdW-DF2 single point on a slab, with a search for lower electronic states, 4 runs (72 to 79 atoms): 23 to 661 s each on 16 vCPUs (AMD EPYC, Intel Xeon).", "r²SCAN+rVV10 single point on a slab, with a search for lower electronic states, 2 runs (72 to 79 atoms): 120 to 228 s each on 16 vCPUs (AMD EPYC).", "optB88-vdW single point on a slab, with a search for lower electronic states, 2 runs (72 to 79 atoms): 48 to 84 s each on 16 vCPUs (AMD EPYC).", "RPBE single point on a slab, with a search for lower electronic states, 2 runs (72 to 79 atoms): 37 to 53 s each on 16 vCPUs (AMD EPYC, Intel Xeon).", "rev-vdW-DF2 force constants of an adsorbate by finite differences in the DFT code, 2 runs (79 atoms): 1,393 to 2,333 s each on 16 vCPUs (Intel Xeon)."]}